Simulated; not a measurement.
{"formula": "Ra4Cu2Sc2O9", "space_group": "Fmmm", "property": "magnetic ground state among collinear orders", "method": {"name": "r²SCAN+U (U = 3 eV on Cu)", "program": "dft", "known_error": "It can choose the wrong order, or give one to a crystal that really has none, and on three antiferromagnets of divalent Cu in our tests, r²SCAN with a U made the strongest coupling 1.3 to 1.9 times the measured one."}, "notes": ["The moments are spins alone, and a site's is that within a sphere whose radius is about 0.4 of its atom's shortest bond.", "A label such as O4 counts that element's sites, in the structure's order.", "The values with spin–orbit coupling rest on a further run, with no atom moved and the spins started along c. All the others leave it out.", "Nearly all the compounds of Ra from which the hull is built are copies of like elements' compounds, so a missing competing phase is likelier than usual.", "In our tests on ten oxides and oxychlorides of divalent Cu, the gap in r²SCAN with a U missed measured ones by 0.4 eV on average, and was from 1.0 too narrow to 0.4 too wide."], "caution": "Some of these results are doubtful; see the notes after them.", "values": {"magnetic_order": "antiferromagnetic", "kind_of_order_is_decided_in_this_method": true, "net_moment_μB_per_formula_unit": 0.0, "site_moments_μB": {"Cu": [0.43, -0.43], "O4": [0.07, -0.07]}, "with_spin_orbit": {"sizes_of_spin_moments_μB": {"Cu": 0.43}}, "without_it_on_the_same_k_points": {"sizes_of_spin_moments_μB": {"Cu": 0.43}}, "list_of_orders": [{"order": "the ground state's order (spins opposed in all of the Cu–Cu pairs at 3.83 Å, half at 4.22 Å and half at 8.00 Å)", "energy_meV_per_magnetic_atom": -51}, {"order": "spins opposed in all of the Cu–Cu pairs at 3.83 Å, none at 4.22 Å and none at 8.00 Å", "energy_meV_per_magnetic_atom": -51}, {"order": "spins opposed in all of the Cu–Cu pairs at 3.83 Å, all at 4.22 Å and none at 8.00 Å", "energy_meV_per_magnetic_atom": -51}, {"order": "spins opposed in all of the Cu–Cu pairs at 3.83 Å, none at 4.22 Å and all at 8.00 Å", "energy_meV_per_magnetic_atom": -51}, {"order": "no moments", "energy_meV_per_magnetic_atom": 0}]}, "structure": {"cell": {"a": 8.401, "b": 8.477, "c": 15.976}, "sites": [["Ra", "16n", 0.247, 0, 0.1302], ["Cu", "8h", 0, 0.2237, 0], ["Sc", "8c", 0, 0.25, 0.25], ["O", "4a", 0, 0, 0], ["O", "8f", 0.25, 0.25, 0.25], ["O", "8i", 0, 0, 0.2449], ["O", "16m", 0, 0.2327, 0.3882]], "relaxed_in": "r²SCAN+U (U = 3 eV on Cu)", "starting_structure": "a guess, made by putting other elements into another crystal's structure, with its cell estimated from like compounds, by learned potentials and a fit to DFT's volumes"}, "ground_state": {"method": "r²SCAN+U", "program": "dft", "energy_above_hull_meV_per_atom": 0}, "notes_on_the_results": {"notes": ["By their coarse meshes of k-points, the list's energies can be several meV off.", "Spins are opposed in all of the Cu–Cu pairs at 3.79 Å and in half at 4.22 Å. The spins form (111) layers 2.5 to 3.1 Å apart, two up and two down. The pairs that O bridges at over 140° are Cu–O–Cu at 3.79 Å (180°), all opposed.", "This is the lowest state found from 12 collinear starts. The list's distances and energies, per Cu, are from rougher runs with fewer k-points, on the structure relaxed from parallel spins. With the two compared states relaxed and with the full k-points, this state lies 58 meV per Cu below the state without moments. The list leaves out further states, from −51 up.", "The electrons with a U may settle in several states, and this is the lowest that a search found in this cell."]}}